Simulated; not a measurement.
{"material": "YGa on AlGaAs₂(001)", "family": "metallic compounds on III–V and II–VI semiconductors", "design": {"semiconductor": "AlGaAs2", "face": "(001)", "contact": "YGa"}, "name": "YGa on AlGaAs₂(001)", "semiconductor": "AlGaAs2", "semiconductor_face": "(001)", "contact": "YGa", "contact_structure": "relaxed from COD 2310244", "contact_space_group": "Cmcm", "spin": "none, so any magnetic order is left out", "terminating_element": null, "segregated_element": null, "method": "Periodic cells of alternating semiconductor and contact, each with two interfaces and its own orientation of the contact, which takes the strain. The learned potential PET-MAD chose each cell's endings and arrangement. Our DFT code then relaxed all but the semiconductor's middle in r²SCAN (PAW, 480 eV). A barrier joins r²SCAN's Fermi level to the bulk's HSE06 band edges through the electrostatic potential in that middle, with spin–orbit coupling in the valence edge. It and the interface energy are means of the cell's two interfaces. The interface energy is against the bulk semiconductor and the strained contact, whose strain energy is the learned potential's, at the chemical potentials given, and against the pure element for any added atoms. A relaxation has settled once its forces are under 0.12 eV/Å and the next step promises under 0.03 eV, or once they are under 0.35 eV/Å and two steps have gained under 0.03 eV.", "check_against_measurements": {"summary": "This method failed its comparison with measurements on such contacts. Against 47 published barriers of cleanly laid contacts on III–V crystals, nearly all pure metals and two on an antimony-covered face, it was 0.30 eV off (root mean square), and 0.19 eV too low on average. The difference between two contacts on one crystal was 0.22 eV off, which is worse than the 0.17 eV of predicting none, though the difference between two semiconductors under one metal did beat that. These compounds, the ordered alloys and interface energies are unchecked. So these values are this method's, and aren't known to be a real contact's.", "properties": {}}, "notes": ["arsenic's chemical potential is against its layers as r²SCAN relaxed them, which lie much further apart than in grey arsenic", "every interface is clean and at 0 K; the search lets the outer 3 to 4 Å of each crystal mix, which for a reactive metal can take up most or all of the contact, as that may be only 11 Å thick", "the search is short and can miss the lowest arrangement, and the barriers have no image lowering or band bending", "the k-mesh is shifted to leave out the zone's centre, so states at a band's very edge aren't sampled; a negative barrier means that the Fermi level lies in the band, and its size is rough", "VASP supplied the band edges' small steps from the k-mesh to the true extrema, and the spin–orbit shift", "AlGaAs₂ is an ordered crystal, which stands for the alloy with equal parts", "a parent compound's calculated gap is 0.2 to 0.4 eV too narrow, so this crystal's is probably narrower than the real alloy's"], "caution": "Some of these results are doubtful; see the notes after them.", "electron_barrier_eV": 0.49, "hole_barrier_eV": 1.25, "hse06_band_gap_eV": 1.74, "interface_energy_J_per_m2": -0.59, "values_are": "means over the cells", "cells_without_a_result": 0, "barrier_standard_error_eV": 0.12, "barrier_standard_error_is": "from the difference between a cell's two interfaces", "chemical_potentials_against_the_elements_eV": {"Al": -0.68, "Ga": -0.78, "As": -0.34, "Y": -0.78}, "cells": [{"contact_face": "(001)", "contact_strains_percent": [6.1, -3.1], "area_angstrom2": 48.4, "formula": "Al12As28Ga23Y17", "electron_barrier_eV": 0.37, "hole_barrier_eV": 1.37, "interface_energy_J_per_m2": -0.9, "rough_electron_barriers_at_the_semiconductors_upper_and_lower_faces_from_the_field_in_its_middle_eV": [0.63, 0.11], "k_mesh": [6, 4, 1], "largest_force_eV_per_angstrom": 0.075, "relaxation_settled": true, "thickest_mixed_layer_angstrom": 4.2, "contact_atoms": 28, "contact_atoms_over_3.6_angstrom_from_the_semiconductors": 11, "structure_from_the_learned_potential": {"lattice_angstrom": [[4.015, 4.015, 0.0], [-8.029, 4.015, 0.0], [2.688, -2.459, 38.946]], "species": ["Ga", "Y", "Y", "Ga", "As", "Ga", "Y", "Y", "Y", "As", "As", "As", "Al", "Al", "Al", "As", "As", "As", "Ga", "Ga", "Ga", "As", "As", "As", "Al", "Al", "Al", "As", "As", "As", "Ga", "Ga", "Ga", "As", "As", "As", "Al", "Al", "Al", "As", "As", "As", "Ga", "Ga", "Ga", "As", "As", "As", "Al", "Al", "Al", "As", "As", "As", "Y", "Ga", "Ga", "Ga", "Y", "Y", "As", "Y", "As", "As", "Y", "Ga", "Y", "Ga", "Ga", "Ga", "Y", "Y", "Ga", "Ga", "Y", "Y", "Ga", "Ga", "Y", "Y"], "cartesian_positions_angstrom": [[-0.12, 1.77, -15.563], [2.437, 3.122, -15.432], [-1.481, 4.747, -15.336], [-4.439, 4.184, -15.113], [-2.606, 1.929, -14.804], [-6.788, 3.526, -14.602], [-0.112, 1.882, -12.634], [-4.016, 2.212, -12.432], [-4.016, 5.93, -12.438], [1.942, 3.918, -11.633], [-1.938, 4.085, -11.595], [-6.083, 4.045, -11.417], [-1.963, 1.98, -9.999], [1.973, 2.038, -9.907], [-2.004, 6.047, -9.887], [-3.971, 2.013, -8.572], [-4.028, 6.023, -8.536], [-0.02, 2.011, -8.526], [-4.007, 4.016, -7.097], [-0.002, 4.026, -7.091], [-4.012, 8.03, -7.08], [-6.013, 4.012, -5.691], [2.006, 4.013, -5.688], [-2.006, 4.02, -5.689], [-2.007, 6.022, -4.256], [2.007, 2.007, -4.256], [-2.007, 2.007, -4.256], [0.0, 6.022, -2.844], [-4.015, 6.022, -2.844], [0.0, 2.007, -2.844], [-4.015, 4.015, -1.422], [0.0, 0.0, -1.422], [0.0, 4.015, -1.422], [-6.022, 4.015, 0.0], [2.007, 4.015, 0.0], [-2.007, 4.015, 0.0], [-2.007, 6.022, 1.411], [2.007, 2.007, 1.411], [-2.007, 2.007, 1.411], [0.0, 6.022, 2.822], [-4.015, 6.022, 2.822], [0.0, 2.007, 2.822], [-4.015, 4.015, 4.245], [0.0, 0.0, 4.245], [0.0, 4.015, 4.245], [-6.027, 3.977, 5.627], [2.017, 3.959, 5.733], [-2.01, 4.08, 5.672], [-1.923, 2.076, 7.015], [-2.118, 6.079, 7.12], [-6.059, 5.85, 7.129], [-0.004, 5.992, 8.398], [-4.071, 6.093, 8.601], [-0.018, 1.97, 8.682], [1.908, 4.042, 9.372], [-3.394, 3.912, 9.703], [-1.026, 4.669, 10.524], [-5.393, 3.402, 11.142], [0.368, 1.683, 11.658], [-3.699, 5.859, 11.715], [2.345, 3.756, 12.149], [0.325, 5.593, 13.148], [-5.312, 4.368, 13.539], [-1.177, 3.103, 13.582], [1.358, 2.421, 15.188], [-1.607, 1.325, 15.496], [-2.857, 4.389, 15.465], [-5.69, 3.086, 15.609], [-0.995, 2.861, 17.442], [-5.083, 4.88, 17.408], [0.117, 5.67, 17.466], [-3.959, 7.74, 17.468], [-1.638, 1.312, 19.439], [-5.657, 3.308, 19.382], [1.221, 2.457, 19.462], [-2.757, 4.444, 19.437], [-1.018, 2.842, 21.564], [-5.055, 4.861, 21.369], [0.113, 5.707, 21.331], [-3.933, 7.7, 21.307]]}, "structure_relaxed_in_r2scan": {"lattice_angstrom": [[4.015, 4.015, 0.0], [-8.029, 4.015, 0.0], [2.708, -2.506, 38.94]], "species": ["Ga", "Y", "Y", "Ga", "As", "Ga", "Y", "Y", "Y", "As", "As", "As", "Al", "Al", "Al", "As", "As", "As", "Ga", "Ga", "Ga", "As", "As", "As", "Al", "Al", "Al", "As", "As", "As", "Ga", "Ga", "Ga", "As", "As", "As", "Al", "Al", "Al", "As", "As", "As", "Ga", "Ga", "Ga", "As", "As", "As", "Al", "Al", "Al", "As", "As", "As", "Y", "Ga", "Ga", "Ga", "Y", "Y", "As", "Y", "As", "As", "Y", "Ga", "Y", "Ga", "Ga", "Ga", "Y", "Y", "Ga", "Ga", "Y", "Y", "Ga", "Ga", "Y", "Y"], "cartesian_positions_angstrom": [[-0.17, 1.87, -15.586], [2.438, 3.146, -15.422], [-1.489, 4.765, -15.31], [-4.42, 4.236, -15.086], [-2.546, 1.882, -14.753], [-6.754, 3.55, -14.568], [-0.127, 1.861, -12.667], [-4.019, 2.218, -12.441], [-4.009, 5.936, -12.459], [1.937, 3.896, -11.58], [-1.927, 4.07, -11.565], [-6.087, 4.046, -11.397], [-1.958, 1.961, -9.992], [1.949, 2.025, -9.9], [-2.014, 6.037, -9.9], [-3.981, 2.001, -8.562], [-4.035, 6.019, -8.524], [-0.028, 2.001, -8.488], [-4.01, 4.006, -7.112], [-0.006, 4.023, -7.094], [-4.008, 8.018, -7.081], [-6.01, 4.009, -5.677], [2.006, 4.012, -5.674], [-2.013, 4.019, -5.677], [-2.007, 6.022, -4.256], [2.007, 2.007, -4.256], [-2.007, 2.007, -4.256], [0.0, 6.022, -2.844], [-4.015, 6.022, -2.844], [0.0, 2.007, -2.844], [-4.015, 4.015, -1.422], [0.0, 0.0, -1.422], [0.0, 4.015, -1.422], [-6.022, 4.015, 0.0], [2.007, 4.015, 0.0], [-2.007, 4.015, 0.0], [-2.007, 6.022, 1.411], [2.007, 2.007, 1.411], [-2.007, 2.007, 1.411], [0.0, 6.022, 2.822], [-4.015, 6.022, 2.822], [0.0, 2.007, 2.822], [-4.015, 4.015, 4.245], [0.0, 0.0, 4.245], [0.0, 4.015, 4.245], [-6.028, 3.961, 5.609], [2.018, 3.953, 5.72], [-2.01, 4.074, 5.648], [-1.917, 2.077, 7.002], [-2.112, 6.063, 7.119], [-6.054, 5.829, 7.123], [0.014, 5.964, 8.346], [-4.072, 6.064, 8.59], [-0.014, 1.933, 8.632], [1.892, 4.036, 9.387], [-3.394, 3.848, 9.724], [-0.993, 4.65, 10.507], [-5.498, 3.49, 11.115], [0.381, 1.696, 11.646], [-3.728, 5.864, 11.653], [2.378, 3.773, 12.162], [0.336, 5.634, 13.069], [-5.236, 4.355, 13.55], [-1.137, 3.123, 13.592], [1.395, 2.443, 15.125], [-1.677, 1.357, 15.495], [-2.864, 4.405, 15.436], [-5.741, 3.136, 15.64], [-0.996, 2.859, 17.439], [-5.062, 4.871, 17.412], [0.101, 5.685, 17.49], [-3.99, 7.763, 17.494], [-1.658, 1.34, 19.428], [-5.69, 3.358, 19.396], [1.221, 2.486, 19.479], [-2.762, 4.488, 19.468], [-0.992, 2.858, 21.582], [-5.046, 4.91, 21.363], [0.101, 5.736, 21.354], [-3.948, 7.759, 21.339]]}}, {"contact_face": "(110)", "contact_strains_percent": [3.2, -1.3], "area_angstrom2": 96.7, "formula": "Al24As54Ga48Y34", "electron_barrier_eV": 0.48, "hole_barrier_eV": 1.26, "interface_energy_J_per_m2": -0.46, "k_mesh": [4, 2, 1], "largest_force_eV_per_angstrom": 0.051, "relaxation_settled": true, "thickest_mixed_layer_angstrom": 1.5, "contact_atoms": 58, "contact_atoms_over_3.6_angstrom_from_the_semiconductors": 38, "structure_from_the_learned_potential": {"lattice_angstrom": [[8.029, 0.0, 0.0], [0.0, 12.044, 0.0], [-2.013, -5.276, 38.893]], "species": ["Ga", "Ga", "Ga", "Ga", "Ga", "Ga", "Ga", "Ga", "Y", "Y", "Y", "Y", "Y", "Y", "Y", "Y", "As", "As", "As", "As", "As", "As", "Al", "Al", "Al", "Al", "Al", "Al", "As", "As", "As", "As", "As", "As", "Ga", "Ga", "Ga", "Ga", "Ga", "Ga", "As", "As", "As", "As", "As", "As", "Al", "Al", "Al", "Al", "Al", "Al", "As", "As", "As", "As", "As", "As", "Ga", "Ga", "Ga", "Ga", "Ga", "Ga", "As", "As", "As", "As", "As", "As", "Al", "Al", "Al", "Al", "Al", "Al", "As", "As", "As", "As", "As", "As", "Ga", "Ga", "Ga", "Ga", "Ga", "Ga", "As", "As", "As", "As", "As", "As", "Al", "Al", "Al", "Al", "Al", "Al", "As", "As", "As", "As", "As", "As", "Ga", "Ga", "Ga", "Ga", "Ga", "Ga", "As", "As", "Y", "As", "Y", "As", "Y", "Y", "As", "Y", "Y", "As", "Y", "Y", "Y", "Y", "Ga", "Ga", "Ga", "Ga", "Ga", "Ga", "Ga", "Ga", "Y", "Y", "Y", "Y", "Y", "Y", "Y", "Y", "Ga", "Ga", "Ga", "Ga", "Ga", "Ga", "Ga", "Ga", "Y", "Y", "Y", "Y", "Y", "Y", "Y", "Y"], "cartesian_positions_angstrom": [[4.018, 2.364, -15.655], [8.033, 2.364, -15.655], [4.017, 8.552, -15.274], [8.032, 8.552, -15.275], [2.009, 6.915, -14.974], [6.023, 6.915, -14.974], [2.009, 0.945, -14.903], [6.024, 0.945, -14.903], [2.011, 4.011, -14.377], [6.026, 4.011, -14.377], [6.025, 9.967, -13.52], [2.011, 9.967, -13.52], [8.03, 6.541, -12.676], [4.016, 6.541, -12.676], [4.018, 1.66, -12.58], [0.003, 1.66, -12.58], [2.008, 4.012, -11.581], [6.023, 4.012, -11.581], [6.024, 12.026, -11.382], [2.01, 12.026, -11.382], [6.019, 8.07, -11.337], [2.005, 8.07, -11.337], [6.025, 5.996, -9.95], [2.01, 5.996, -9.95], [2.01, 2.03, -9.94], [6.025, 2.03, -9.94], [2.011, 10.064, -9.887], [6.026, 10.064, -9.887], [0.002, 6.005, -8.543], [4.017, 6.005, -8.543], [0.002, 2.028, -8.537], [4.017, 2.028, -8.537], [4.018, 10.045, -8.503], [0.003, 10.045, -8.503], [4.016, 8.04, -7.095], [0.002, 8.04, -7.095], [0.002, 4.022, -7.084], [4.017, 12.039, -7.088], [0.002, 12.039, -7.088], [4.017, 4.022, -7.084], [6.024, 0.011, -5.676], [6.025, 4.014, -5.677], [6.024, 8.019, -5.681], [2.01, 0.011, -5.676], [2.01, 4.014, -5.677], [2.01, 8.019, -5.681], [6.022, 10.037, -4.256], [6.022, 2.007, -4.256], [6.022, 6.022, -4.256], [2.007, 10.037, -4.256], [2.007, 2.007, -4.256], [2.007, 6.022, -4.256], [0.0, 10.037, -2.844], [0.0, 2.007, -2.844], [0.0, 6.022, -2.844], [4.015, 10.037, -2.844], [4.015, 2.007, -2.844], [4.015, 6.022, -2.844], [0.0, 0.0, -1.422], [8.029, 4.015, -1.422], [8.029, 8.029, -1.422], [4.015, 12.044, -1.422], [4.015, 4.015, -1.422], [4.015, 8.029, -1.422], [6.022, 0.0, 0.0], [6.022, 4.015, 0.0], [6.022, 8.029, 0.0], [2.007, 0.0, 0.0], [2.007, 4.015, 0.0], [2.007, 8.029, 0.0], [6.022, 10.037, 1.411], [6.022, 2.007, 1.411], [6.022, 6.022, 1.411], [2.007, 10.037, 1.411], [2.007, 2.007, 1.411], [2.007, 6.022, 1.411], [0.0, 10.037, 2.822], [0.0, 2.007, 2.822], [0.0, 6.022, 2.822], [4.015, 10.037, 2.822], [4.015, 2.007, 2.822], [4.015, 6.022, 2.822], [0.0, 0.0, 4.245], [8.029, 4.015, 4.245], [8.029, 8.029, 4.245], [4.015, 12.044, 4.245], [4.015, 4.015, 4.245], [4.015, 8.029, 4.245], [6.022, -0.004, 5.713], [6.022, 4.009, 5.685], [6.022, 8.033, 5.673], [2.008, -0.006, 5.723], [2.008, 4.01, 5.675], [2.008, 8.028, 5.658], [2.004, 6.028, 7.032], [6.018, 6.029, 7.05], [6.015, 2.014, 7.106], [6.017, 10.02, 7.101], [2.002, 2.033, 7.12], [2.006, 9.995, 7.113], [4.005, 6.05, 8.487], [8.031, 6.047, 8.487], [8.012, 9.928, 8.519], [4.021, 2.056, 8.541], [4.026, 9.936, 8.528], [8.01, 2.055, 8.54], [3.237, 11.977, 9.694], [0.744, 11.97, 9.692], [8.029, 4.144, 9.94], [4.009, 4.146, 9.938], [8.028, 7.934, 10.003], [4.01, 7.936, 10.002], [6.016, 4.01, 11.605], [2.002, 4.003, 11.618], [4.008, 1.769, 11.67], [6.018, 8.021, 11.644], [8.029, 1.769, 11.671], [2.004, 8.023, 11.645], [4.016, 10.327, 11.907], [8.026, 10.323, 11.912], [6.018, 0.107, 12.911], [4.007, 5.889, 12.976], [8.025, 5.89, 12.976], [2.001, 0.1, 13.07], [6.018, 2.918, 14.357], [2.003, 2.903, 14.37], [6.017, 8.892, 14.442], [2.006, 8.912, 14.44], [6.02, 5.993, 15.316], [2.006, 5.996, 15.318], [6.023, 12.001, 15.452], [2.009, 11.988, 15.534], [4.012, 4.462, 15.892], [8.026, 4.462, 15.892], [8.02, 10.394, 15.97], [4.019, 10.395, 15.974], [8.022, 1.496, 17.146], [8.029, 7.423, 17.12], [4.018, 1.496, 17.147], [4.015, 7.424, 17.121], [6.019, 10.592, 18.187], [6.02, 4.571, 18.223], [2.003, 10.591, 18.186], [2.005, 4.57, 18.222], [6.021, 7.551, 19.376], [6.02, 1.637, 19.39], [2.006, 7.549, 19.376], [2.005, 1.645, 19.398], [8.028, 6.023, 20.019], [8.028, 0.033, 19.915], [4.014, 6.023, 20.019], [4.011, 0.033, 19.915], [8.025, 3.119, 21.19], [8.028, 9.084, 21.017], [4.013, 3.119, 21.19], [4.013, 9.085, 21.016], [6.019, 0.284, 22.121], [6.018, 6.17, 22.35], [2.005, 0.284, 22.122], [2.003, 6.17, 22.35]]}, "structure_relaxed_in_r2scan": {"lattice_angstrom": [[8.029, 0.0, 0.0], [0.0, 12.044, 0.0], [-2.01, -5.27, 38.96]], "species": ["Ga", "Ga", "Ga", "Ga", "Ga", "Ga", "Ga", "Ga", "Y", "Y", "Y", "Y", "Y", "Y", "Y", "Y", "As", "As", "As", "As", "As", "As", "Al", "Al", "Al", "Al", "Al", "Al", "As", "As", "As", "As", "As", "As", "Ga", "Ga", "Ga", "Ga", "Ga", "Ga", "As", "As", "As", "As", "As", "As", "Al", "Al", "Al", "Al", "Al", "Al", "As", "As", "As", "As", "As", "As", "Ga", "Ga", "Ga", "Ga", "Ga", "Ga", "As", "As", "As", "As", "As", "As", "Al", "Al", "Al", "Al", "Al", "Al", "As", "As", "As", "As", "As", "As", "Ga", "Ga", "Ga", "Ga", "Ga", "Ga", "As", "As", "As", "As", "As", "As", "Al", "Al", "Al", "Al", "Al", "Al", "As", "As", "As", "As", "As", "As", "Ga", "Ga", "Ga", "Ga", "Ga", "Ga", "As", "As", "Y", "As", "Y", "As", "Y", "Y", "As", "Y", "Y", "As", "Y", "Y", "Y", "Y", "Ga", "Ga", "Ga", "Ga", "Ga", "Ga", "Ga", "Ga", "Y", "Y", "Y", "Y", "Y", "Y", "Y", "Y", "Ga", "Ga", "Ga", "Ga", "Ga", "Ga", "Ga", "Ga", "Y", "Y", "Y", "Y", "Y", "Y", "Y", "Y"], "cartesian_positions_angstrom": [[4.016, 2.404, -15.692], [8.03, 2.406, -15.691], [4.016, 8.566, -15.345], [8.03, 8.568, -15.343], [2.008, 6.941, -14.964], [6.023, 6.941, -14.964], [2.008, 0.976, -14.914], [6.023, 0.976, -14.914], [2.008, 4.047, -14.384], [6.024, 4.047, -14.384], [6.022, 9.964, -13.569], [2.009, 9.964, -13.569], [8.03, 6.536, -12.724], [4.016, 6.535, -12.724], [4.015, 1.645, -12.646], [0.001, 1.648, -12.646], [2.008, 4.0, -11.548], [6.022, 4.0, -11.548], [6.023, 12.014, -11.376], [2.008, 12.013, -11.376], [6.023, 8.07, -11.329], [2.008, 8.07, -11.329], [6.023, 6.003, -9.947], [2.008, 6.004, -9.947], [2.008, 2.003, -9.934], [6.023, 2.003, -9.934], [2.008, 10.056, -9.89], [6.023, 10.056, -9.89], [0.001, 6.004, -8.53], [4.015, 6.004, -8.53], [0.0, 2.017, -8.52], [4.015, 2.017, -8.521], [4.015, 10.042, -8.49], [0.001, 10.042, -8.49], [4.015, 8.033, -7.101], [0.0, 8.033, -7.101], [0.0, 4.016, -7.091], [4.015, 12.037, -7.09], [0.0, 12.037, -7.09], [4.015, 4.015, -7.091], [6.022, 0.008, -5.668], [6.022, 4.014, -5.67], [6.022, 8.02, -5.674], [2.008, 0.008, -5.668], [2.008, 4.014, -5.67], [2.008, 8.02, -5.674], [6.022, 10.037, -4.256], [6.022, 2.007, -4.256], [6.022, 6.022, -4.256], [2.007, 10.037, -4.256], [2.007, 2.007, -4.256], [2.007, 6.022, -4.256], [0.0, 10.037, -2.844], [0.0, 2.007, -2.844], [0.0, 6.022, -2.844], [4.015, 10.037, -2.844], [4.015, 2.007, -2.844], [4.015, 6.022, -2.844], [0.0, 0.0, -1.422], [8.029, 4.015, -1.422], [8.029, 8.029, -1.422], [4.015, 12.044, -1.422], [4.015, 4.015, -1.422], [4.015, 8.029, -1.422], [6.022, 0.0, 0.0], [6.022, 4.015, 0.0], [6.022, 8.029, 0.0], [2.007, 0.0, 0.0], [2.007, 4.015, 0.0], [2.007, 8.029, 0.0], [6.022, 10.037, 1.411], [6.022, 2.007, 1.411], [6.022, 6.022, 1.411], [2.007, 10.037, 1.411], [2.007, 2.007, 1.411], [2.007, 6.022, 1.411], [0.0, 10.037, 2.822], [0.0, 2.007, 2.822], [0.0, 6.022, 2.822], [4.015, 10.037, 2.822], [4.015, 2.007, 2.822], [4.015, 6.022, 2.822], [0.0, 0.0, 4.245], [8.029, 4.015, 4.245], [8.029, 8.029, 4.245], [4.015, 12.044, 4.245], [4.015, 4.015, 4.245], [4.015, 8.029, 4.245], [6.022, 0.014, 5.689], [6.022, 4.004, 5.68], [6.022, 8.045, 5.652], [2.007, -0.002, 5.699], [2.007, 4.003, 5.66], [2.007, 8.019, 5.623], [2.007, 6.03, 7.03], [6.022, 6.039, 7.045], [6.021, 2.015, 7.13], [6.021, 10.037, 7.084], [2.006, 2.028, 7.125], [2.007, 9.978, 7.075], [4.009, 6.101, 8.466], [8.034, 6.1, 8.467], [8.028, 9.933, 8.473], [4.011, 2.063, 8.539], [4.014, 9.934, 8.473], [8.031, 2.063, 8.54], [3.276, 11.943, 9.673], [0.736, 11.941, 9.674], [8.039, 4.199, 9.919], [4.003, 4.199, 9.919], [8.041, 7.991, 10.027], [4.001, 7.991, 10.027], [6.021, 4.066, 11.633], [2.006, 4.057, 11.658], [4.023, 1.831, 11.607], [6.022, 8.107, 11.733], [8.019, 1.831, 11.608], [2.005, 8.12, 11.752], [4.027, 10.383, 12.076], [8.015, 10.384, 12.081], [6.02, 0.238, 12.931], [4.011, 5.954, 13.026], [8.03, 5.955, 13.026], [2.007, 0.233, 13.065], [6.02, 2.934, 14.35], [2.006, 2.925, 14.359], [6.02, 8.762, 14.535], [2.006, 8.785, 14.543], [6.02, 5.918, 15.35], [2.006, 5.922, 15.353], [6.02, 11.936, 15.447], [2.005, 11.927, 15.515], [4.014, 4.387, 15.957], [8.027, 4.387, 15.957], [8.018, 10.383, 15.94], [4.023, 10.383, 15.942], [8.026, 1.49, 17.148], [8.028, 7.338, 17.178], [4.014, 1.489, 17.148], [4.013, 7.338, 17.178], [6.021, 10.557, 18.2], [6.02, 4.547, 18.274], [2.006, 10.568, 18.182], [2.006, 4.548, 18.272], [6.021, 7.549, 19.422], [6.02, 1.597, 19.397], [2.006, 7.549, 19.42], [2.006, 1.6, 19.407], [8.028, 6.002, 20.051], [8.029, -0.004, 19.925], [4.013, 6.003, 20.051], [4.012, -0.005, 19.925], [8.027, 3.09, 21.192], [8.027, 9.065, 21.047], [4.014, 3.09, 21.192], [4.014, 9.065, 21.047], [6.02, 0.284, 22.164], [6.02, 6.175, 22.379], [2.006, 0.287, 22.171], [2.006, 6.176, 22.378]]}}, {"contact_face": "(110)", "contact_strains_percent": [4.7, -2.7], "area_angstrom2": 96.7, "formula": "Al24As54Ga48Y35", "electron_barrier_eV": 0.64, "hole_barrier_eV": 1.1, "interface_energy_J_per_m2": -0.42, "rough_electron_barriers_at_the_semiconductors_upper_and_lower_faces_from_the_field_in_its_middle_eV": [0.41, 0.87], "k_mesh": [6, 2, 1], "largest_force_eV_per_angstrom": 0.117, "relaxation_settled": true, "thickest_mixed_layer_angstrom": 2.2, "contact_atoms": 59, "contact_atoms_over_3.6_angstrom_from_the_semiconductors": 39, "structure_from_the_learned_potential": {"lattice_angstrom": [[4.015, 4.015, 0.0], [-12.044, 12.044, 0.0], [-6.995, 4.136, 38.98]], "species": ["Ga", "Ga", "Ga", "Ga", "Ga", "Ga", "Ga", "Ga", "Y", "Y", "Y", "Y", "Y", "Y", "Y", "Y", "As", "As", "As", "As", "As", "As", "As", "Y", "Al", "Al", "Al", "Al", "Al", "Al", "As", "As", "As", "As", "As", "As", "Ga", "Ga", "Ga", "Ga", "Ga", "Ga", "As", "As", "As", "As", "As", "As", "Al", "Al", "Al", "Al", "Al", "Al", "As", "As", "As", "As", "As", "As", "Ga", "Ga", "Ga", "Ga", "Ga", "Ga", "As", "As", "As", "As", "As", "As", "Al", "Al", "Al", "Al", "Al", "Al", "As", "As", "As", "As", "As", "As", "Ga", "Ga", "Ga", "Ga", "Ga", "Ga", "As", "As", "As", "As", "As", "As", "Al", "Al", "Al", "Al", "Al", "Al", "As", "As", "As", "As", "As", "Ga", "As", "Ga", "Y", "Ga", "Ga", "Ga", "Y", "Ga", "As", "As", "As", "As", "As", "Y", "Y", "Y", "Y", "Y", "Y", "Y", "Y", "Ga", "Ga", "Ga", "Ga", "Ga", "Ga", "Ga", "Ga", "Y", "Y", "Y", "Y", "Y", "Y", "Y", "Y", "Ga", "Ga", "Ga", "Ga", "Ga", "Ga", "Ga", "Ga", "Y", "Y", "Y", "Y", "Y", "Y", "Y", "Y"], "cartesian_positions_angstrom": [[-5.16, 7.311, -16.112], [-2.199, 4.304, -16.044], [-8.222, 10.389, -16.047], [0.807, 1.318, -15.906], [-7.679, 7.855, -15.456], [-4.708, 4.791, -15.408], [-10.759, 10.82, -15.29], [-1.755, 1.81, -15.28], [-5.529, 9.792, -14.557], [-2.667, 6.792, -14.362], [0.239, 3.866, -14.22], [-8.812, 12.911, -14.121], [-6.119, 6.452, -13.204], [-8.947, 9.367, -13.034], [-3.349, 3.33, -12.987], [-0.187, 0.552, -12.929], [-6.907, 11.376, -12.747], [-4.01, 8.329, -12.453], [-1.354, 5.17, -12.298], [1.85, 2.679, -12.241], [-1.727, 8.361, -11.307], [-10.177, 11.499, -11.243], [-7.43, 7.9, -11.136], [-5.555, 9.975, -10.681], [-7.869, 11.845, -10.448], [2.021, 5.979, -10.374], [-1.868, 6.188, -10.104], [-10.134, 13.785, -9.994], [-6.127, 6.268, -9.76], [-6.056, 13.603, -9.649], [-0.123, 1.993, -8.659], [0.117, 6.026, -8.679], [-3.918, 6.098, -8.648], [-7.928, 10.073, -8.51], [-8.17, 14.028, -8.452], [-4.032, 9.975, -8.339], [-3.957, 4.023, -7.212], [-0.021, 4.029, -7.192], [-0.101, 0.068, -7.104], [-3.96, 12.012, -7.032], [-3.908, 7.979, -7.013], [-8.115, 12.023, -7.013], [-6.03, 12.061, -5.672], [-10.129, 12.04, -5.656], [-1.896, 8.016, -5.67], [-5.964, 8.023, -5.643], [1.939, 4.017, -5.684], [-1.998, 4.021, -5.72], [-6.022, 10.037, -4.256], [-10.037, 10.037, -4.256], [-2.007, 6.022, -4.256], [-6.022, 6.022, -4.256], [2.007, 2.007, -4.256], [-2.007, 2.007, -4.256], [-4.015, 10.037, -2.844], [-8.029, 10.037, -2.844], [0.0, 6.022, -2.844], [-4.015, 6.022, -2.844], [-8.029, 14.051, -2.844], [0.0, 2.007, -2.844], [-8.029, 8.029, -1.422], [-8.029, 12.044, -1.422], [-4.015, 4.015, -1.422], [-4.015, 8.029, -1.422], [0.0, 0.0, -1.422], [0.0, 4.015, -1.422], [-6.022, 12.044, 0.0], [-10.037, 12.044, 0.0], [-2.007, 8.029, 0.0], [-6.022, 8.029, 0.0], [2.007, 4.015, 0.0], [-2.007, 4.015, 0.0], [-6.022, 10.037, 1.411], [-10.037, 10.037, 1.411], [-2.007, 6.022, 1.411], [-6.022, 6.022, 1.411], [2.007, 2.007, 1.411], [-2.007, 2.007, 1.411], [-4.015, 10.037, 2.822], [-8.029, 10.037, 2.822], [0.0, 6.022, 2.822], [-4.015, 6.022, 2.822], [-8.029, 14.051, 2.822], [0.0, 2.007, 2.822], [-8.029, 8.029, 4.245], [-8.029, 12.044, 4.245], [-4.015, 4.015, 4.245], [-4.015, 8.029, 4.245], [0.0, 0.0, 4.245], [0.0, 4.015, 4.245], [-6.033, 12.028, 5.704], [-10.016, 12.093, 5.71], [-2.019, 7.985, 5.671], [-6.048, 7.949, 5.655], [2.036, 4.037, 5.681], [-1.999, 4.022, 5.702], [-6.181, 9.935, 7.018], [-2.103, 9.964, 7.062], [-1.887, 2.018, 7.096], [-2.032, 6.023, 7.112], [-9.936, 14.124, 7.136], [-10.009, 10.071, 7.077], [-4.211, 9.962, 8.431], [0.071, 6.064, 8.455], [0.132, 2.04, 8.579], [-4.078, 5.999, 8.566], [-7.931, 14.164, 8.647], [-7.061, 8.997, 10.477], [-8.089, 10.193, 8.601], [0.219, 4.129, 9.865], [-5.966, 11.896, 9.934], [-3.613, 3.92, 9.958], [-11.438, 12.168, 10.174], [-4.573, 8.066, 10.118], [-2.293, 9.817, 10.414], [-9.089, 13.748, 10.817], [-1.661, 4.078, 11.452], [2.171, 4.267, 11.531], [-0.984, 7.993, 12.05], [-3.961, 11.093, 12.174], [-6.883, 13.413, 12.115], [0.287, 2.21, 12.395], [-3.085, 6.168, 12.618], [-8.946, 11.47, 12.697], [-5.75, 8.887, 12.917], [0.799, 6.283, 13.502], [-8.384, 15.144, 13.836], [-2.344, 9.485, 14.092], [-5.372, 12.291, 14.222], [-10.342, 13.218, 14.856], [-7.354, 10.312, 15.08], [-4.289, 7.388, 15.038], [-1.224, 4.403, 14.937], [-0.844, 1.776, 15.344], [-3.749, 4.785, 15.521], [-9.895, 10.795, 15.679], [-6.821, 7.838, 15.791], [-7.913, 12.827, 16.793], [1.188, 3.768, 16.607], [-1.755, 6.807, 16.701], [-4.806, 9.812, 16.864], [-11.341, 12.445, 17.772], [-2.204, 3.357, 17.755], [-5.187, 6.339, 17.866], [-8.278, 9.395, 17.924], [-9.275, 14.447, 18.936], [-0.193, 5.409, 18.943], [-3.199, 8.382, 19.031], [-6.242, 11.397, 19.02], [-8.8, 11.883, 19.58], [0.243, 2.878, 19.508], [-2.727, 5.849, 19.573], [-5.755, 8.834, 19.646], [-6.76, 13.888, 20.714], [2.274, 4.906, 20.699], [-0.74, 7.901, 20.776], [-3.73, 10.849, 20.806], [-10.167, 13.497, 21.735], [-1.164, 4.489, 21.822], [-4.151, 7.442, 21.895], [-7.182, 10.447, 21.847]]}, "structure_relaxed_in_r2scan": {"lattice_angstrom": [[4.015, 4.015, 0.0], [-12.044, 12.044, 0.0], [-6.955, 4.215, 38.974]], "species": ["Ga", "Ga", "Ga", "Ga", "Ga", "Ga", "Ga", "Ga", "Y", "Y", "Y", "Y", "Y", "Y", "Y", "Y", "As", "As", "As", "As", "As", "As", "As", "Y", "Al", "Al", "Al", "Al", "Al", "Al", "As", "As", "As", "As", "As", "As", "Ga", "Ga", "Ga", "Ga", "Ga", "Ga", "As", "As", "As", "As", "As", "As", "Al", "Al", "Al", "Al", "Al", "Al", "As", "As", "As", "As", "As", "As", "Ga", "Ga", "Ga", "Ga", "Ga", "Ga", "As", "As", "As", "As", "As", "As", "Al", "Al", "Al", "Al", "Al", "Al", "As", "As", "As", "As", "As", "As", "Ga", "Ga", "Ga", "Ga", "Ga", "Ga", "As", "As", "As", "As", "As", "As", "Al", "Al", "Al", "Al", "Al", "Al", "As", "As", "As", "As", "As", "Ga", "As", "Ga", "Y", "Ga", "Ga", "Ga", "Y", "Ga", "As", "As", "As", "As", "As", "Y", "Y", "Y", "Y", "Y", "Y", "Y", "Y", "Ga", "Ga", "Ga", "Ga", "Ga", "Ga", "Ga", "Ga", "Y", "Y", "Y", "Y", "Y", "Y", "Y", "Y", "Ga", "Ga", "Ga", "Ga", "Ga", "Ga", "Ga", "Ga", "Y", "Y", "Y", "Y", "Y", "Y", "Y", "Y"], "cartesian_positions_angstrom": [[-5.158, 7.266, -16.116], [-2.209, 4.271, -16.048], [-8.23, 10.335, -16.063], [0.803, 1.296, -15.9], [-7.666, 7.83, -15.423], [-4.708, 4.733, -15.397], [-10.751, 10.804, -15.267], [-1.76, 1.79, -15.243], [-5.491, 9.736, -14.588], [-2.672, 6.761, -14.344], [0.232, 3.852, -14.233], [-8.803, 12.926, -14.135], [-6.123, 6.406, -13.184], [-8.959, 9.36, -12.976], [-3.321, 3.248, -12.963], [-0.155, 0.573, -12.901], [-6.894, 11.324, -12.832], [-4.0, 8.296, -12.439], [-1.395, 5.138, -12.284], [1.908, 2.694, -12.239], [-1.67, 8.342, -11.287], [-10.148, 11.532, -11.17], [-7.405, 7.887, -11.132], [-5.542, 9.948, -10.693], [-7.785, 11.882, -10.589], [2.041, 6.019, -10.302], [-1.868, 6.184, -10.1], [-10.107, 13.794, -9.973], [-6.121, 6.243, -9.771], [-6.129, 13.632, -9.599], [-0.087, 2.021, -8.613], [0.105, 6.034, -8.644], [-3.918, 6.103, -8.635], [-7.954, 10.051, -8.55], [-8.198, 14.088, -8.387], [-4.027, 9.988, -8.33], [-3.964, 4.035, -7.204], [-0.015, 4.046, -7.167], [-0.102, 0.082, -7.068], [-3.964, 12.043, -7.052], [-3.925, 7.984, -7.016], [-8.124, 12.004, -7.044], [-6.034, 12.058, -5.675], [-10.122, 12.044, -5.642], [-1.906, 8.021, -5.664], [-5.974, 8.021, -5.637], [1.934, 4.032, -5.654], [-2.002, 4.024, -5.707], [-6.022, 10.037, -4.256], [-10.037, 10.037, -4.256], [-2.007, 6.022, -4.256], [-6.022, 6.022, -4.256], [2.007, 2.007, -4.256], [-2.007, 2.007, -4.256], [-4.015, 10.037, -2.844], [-8.029, 10.037, -2.844], [0.0, 6.022, -2.844], [-4.015, 6.022, -2.844], [-8.029, 14.051, -2.844], [0.0, 2.007, -2.844], [-8.029, 8.029, -1.422], [-8.029, 12.044, -1.422], [-4.015, 4.015, -1.422], [-4.015, 8.029, -1.422], [0.0, 0.0, -1.422], [0.0, 4.015, -1.422], [-6.022, 12.044, 0.0], [-10.037, 12.044, 0.0], [-2.007, 8.029, 0.0], [-6.022, 8.029, 0.0], [2.007, 4.015, 0.0], [-2.007, 4.015, 0.0], [-6.022, 10.037, 1.411], [-10.037, 10.037, 1.411], [-2.007, 6.022, 1.411], [-6.022, 6.022, 1.411], [2.007, 2.007, 1.411], [-2.007, 2.007, 1.411], [-4.015, 10.037, 2.822], [-8.029, 10.037, 2.822], [0.0, 6.022, 2.822], [-4.015, 6.022, 2.822], [-8.029, 14.051, 2.822], [0.0, 2.007, 2.822], [-8.029, 8.029, 4.245], [-8.029, 12.044, 4.245], [-4.015, 4.015, 4.245], [-4.015, 8.029, 4.245], [0.0, 0.0, 4.245], [0.0, 4.015, 4.245], [-6.042, 12.034, 5.7], [-10.022, 12.078, 5.699], [-2.02, 7.982, 5.653], [-6.047, 7.955, 5.638], [2.031, 4.027, 5.674], [-2.001, 4.017, 5.681], [-6.204, 9.934, 7.016], [-2.107, 9.965, 7.047], [-1.885, 2.018, 7.1], [-2.029, 6.013, 7.104], [-9.937, 14.106, 7.151], [-10.035, 10.067, 7.112], [-4.208, 9.945, 8.396], [0.058, 6.066, 8.435], [0.117, 2.037, 8.577], [-4.084, 5.994, 8.526], [-7.957, 14.132, 8.68], [-6.993, 8.924, 10.42], [-8.093, 10.176, 8.606], [0.244, 4.135, 9.851], [-5.986, 11.814, 9.954], [-3.653, 3.923, 9.938], [-11.39, 12.113, 10.199], [-4.515, 8.045, 10.097], [-2.275, 9.8, 10.384], [-9.145, 13.752, 10.899], [-1.682, 4.05, 11.375], [2.164, 4.274, 11.514], [-0.972, 7.997, 12.072], [-3.943, 11.148, 12.108], [-6.884, 13.437, 12.064], [0.285, 2.214, 12.379], [-3.055, 6.15, 12.624], [-8.958, 11.463, 12.664], [-5.748, 8.924, 12.915], [0.821, 6.253, 13.448], [-8.39, 15.139, 13.814], [-2.337, 9.522, 14.083], [-5.4, 12.296, 14.173], [-10.332, 13.211, 14.826], [-7.348, 10.312, 15.061], [-4.286, 7.416, 15.011], [-1.211, 4.42, 14.909], [-0.828, 1.78, 15.346], [-3.75, 4.804, 15.526], [-9.886, 10.799, 15.66], [-6.82, 7.854, 15.787], [-7.884, 12.825, 16.782], [1.198, 3.782, 16.611], [-1.752, 6.824, 16.69], [-4.795, 9.845, 16.821], [-11.323, 12.442, 17.762], [-2.19, 3.371, 17.73], [-5.189, 6.351, 17.854], [-8.271, 9.405, 17.9], [-9.258, 14.46, 18.92], [-0.184, 5.418, 18.918], [-3.189, 8.403, 19.008], [-6.236, 11.407, 19.014], [-8.788, 11.886, 19.59], [0.263, 2.893, 19.529], [-2.719, 5.87, 19.586], [-5.75, 8.854, 19.653], [-6.734, 13.889, 20.707], [2.3, 4.934, 20.681], [-0.727, 7.926, 20.77], [-3.725, 10.88, 20.79], [-10.138, 13.537, 21.747], [-1.12, 4.514, 21.811], [-4.117, 7.483, 21.88], [-7.155, 10.476, 21.868]]}}], "notes_on_the_results": {"notes": ["the chemical potentials given are in the middle of the range that the two crystals allow; the search could add or remove atoms at those, as if from a reservoir, and the interface energy includes what that gained; had the two crystals been their only source, with pure elements left over, the same cells would give about 0.5 J/m², or less if those elements reacted in turn", "at electron barriers under 0.18 eV the Fermi level is inside r²SCAN's own conduction band, whose electrons may hold the barrier up", "in 2 of its 3 cells the two crystals have mixed, so the interface isn't abrupt: the barrier there is that of the mixed layer found, and not of the contact's own crystal and face, and the interface energy includes the heat of that reaction, as far as this thin cell and short search let it go"]}, "run_times": ["structure search with the learned potential PET-MAD, 8 runs (80 to 161 atoms): 368 to 745 s each on 16 vCPUs (AMD EPYC).", "r²SCAN relaxation in our DFT code, 3 runs (80 to 161 atoms): 89 to 283 s each on 16 vCPUs (AMD EPYC, Intel Xeon).", "r²SCAN single point in our DFT code (80 atoms): 270 s on 16 vCPUs (AMD EPYC).", "r²SCAN single point in our DFT code, 2 runs (160 to 161 atoms): 100 to 118 s each on 60 vCPUs (AMD EPYC)."]}